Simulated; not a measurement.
{"formula": "Pb2TmSbO6", "space_group": "R-3", "property": "Bader charges", "method": {"name": "r²SCAN, with Bader's analysis of the density", "program": "our DFT code", "known_error": "In our tests on ten compounds of lanthanides with 4f in the core, our DFT code's charge on the lanthanide was 0.03 to 0.08 e higher than VASP's, and no other element's differed by more."}, "notes": ["A Bader charge is not an oxidation state: in a salt it's usually smaller, and in an alloy it also counts how the atoms share the space.", "Our own script averages the atoms' charges, and gives any maximum of the density on a bond between two like atoms of a non-metal or metalloid to those atoms.", "The values leave out spin–orbit coupling.", "The remaining notes are on the crystal's structure and ground state.", "Tm is calculated as trivalent, with its 4f electrons held in the core, so their moment and levels are left out. Its PAW file is pslibrary's, regenerated with an added f projector that was set by agreement with VASP.", "Tm's empty 4f level may really lie below the conduction band, and narrow the gap.", "The gap in r²SCAN is usually too narrow, unless a real 4f level lies inside it.", "With spin–orbit coupling a gap in r²SCAN is usually too narrow, so it needn't be nearer the real one than the gap without.", "The ground state's values with spin–orbit coupling are our DFT code's without it, plus the changes that VASP finds in r²SCAN, since our DFT code can't add it with our PAW files that hold 4f electrons in the core."], "caution": "The crystal's structure or ground state is in some doubt; see the notes after the results.", "values": {"mean_charges_e": {"Pb": 1.39, "Tm": 2.22, "Sb": 3.07, "O": -1.35}, "mean_basin_volumes_Å3": {"Pb": 20.4, "Tm": 11.8, "Sb": 8.7, "O": 13.2}}, "structure": {"cell": {"a": 5.887, "c": 14.068}, "sites": [["Pb", "6c", 0, 0, 0.2615], ["Tm", "3a", 0, 0, 0], ["Sb", "3b", 0, 0, 0.5], ["O", "18f", 0.0266, 0.4532, 0.2504]], "relaxed_in": "r²SCAN", "starting_structure": "a calculated one from the Materials Project"}, "ground_state": {"method": "r²SCAN", "program": "our DFT code", "energy_above_hull_meV_per_atom": 24, "magnetic_order_without_4f_moments": "none"}, "notes_on_the_results": {"notes": ["The remaining notes are on the crystal's structure and ground state.", "Another structure of this formula, one from the Materials Project in space group C2/c, lies 7 meV per atom below the crystal.", "The ground state's band edges weren't searched for again with spin–orbit coupling, so its gap with that may be too wide."]}, "run_times": {"this_property": ["Our DFT code, r²SCAN single point with Bader charges (10 atoms, 7×7×7 k-mesh): 23 s on 4 vCPUs (AMD EPYC)."]}}